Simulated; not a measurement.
{"formula": "Sc6InAs2Se3", "space_group": "C2/m", "property": "orbital make-up of the electronic states", "method": {"name": "r²SCAN, with Löwdin's projections of the states", "program": "our DFT code", "known_error": "In our tests on 61 crystals, our DFT code and VASP agreed within 0.05 eV on a centre and 1 point on a share nine times in ten, but another choice of orbitals often changes a share by 10 to 60% of itself, and typically moves a centre by 0.1 eV, or by 0.3 for an early metal's d and 0.7 for a metal's p."}, "notes": ["Our DFT code projects the states on free atoms' orbitals, made orthogonal by Löwdin's method, and our own script averages over energy, so counts and shares are approximate.", "A shell's centre is the mean energy of the middle 80% of its filled states, over all its element's atoms, and its marks are the means around their 10% and 90% points. Its count includes its share of the bonds, so a formally empty shell has one too.", "Energies are from the Fermi level, and states are counted down to −17 eV. A shell may have gaps between its marks, so its centre is a mean and needn't be a level. Weight in a distant band can pull a mark far out, and the centre too.", "Densities of states are of both spins, and are converged to about 5%, except beside narrow peaks and in dips. Those at the Fermi level are averaged over about 0.1 eV, so beside a steep edge they take in its tail.", "The rest of the states lies in shells that aren't named, such as most elements' outer s, or in no orbital, as between the atoms. Most metals' empty p shells aren't projected on, so their neighbours' counts and shares take in part of that weight.", "The d shell of Sc is wide enough to take in part of the neighbours' states, so its weight in the filled states and at the Fermi level can be too high.", "These states are calculated without spin–orbit coupling, which would split In 5p and Se 4p."], "values": {"filled_shells": {"Sc 3d": {"electrons_per_atom": 1.9, "centre_eV": -2.84, "lower_mark_eV": null, "upper_mark_eV": -0.4}, "In 5s": {"electrons_per_atom": 1.3, "centre_eV": -5.75, "lower_mark_eV": -6.9, "upper_mark_eV": -4.0}, "In 5p": {"electrons_per_atom": 2.6, "centre_eV": -1.6, "lower_mark_eV": -5.4, "upper_mark_eV": -0.5}, "As 4s": {"electrons_per_atom": 1.6, "centre_eV": -11.52, "lower_mark_eV": -11.9, "upper_mark_eV": -10.6}, "As 4p": {"electrons_per_atom": 4.1, "centre_eV": -3.37, "lower_mark_eV": -5.1, "upper_mark_eV": -2.4}, "Se 4p": {"electrons_per_atom": 4.8, "centre_eV": -4.78, "lower_mark_eV": -6.1, "upper_mark_eV": -3.5}}, "states_at_the_fermi_level_per_eV_per_atom": 0.34, "mean_states_per_eV_per_atom_in_ranges_from_the_fermi_level": {"−1.5 to 0 eV": 0.36, "−0.3 to 0 eV": 0.28, "0 to 0.3 eV": 0.41, "0 to 1.5 eV": 0.8}, "shares_at_the_fermi_level_percent": {"Sc 3d": 78, "In 5p": 9, "Se 4p": 4, "As 4p": 3, "the rest": 5}, "states_at_the_fermi_level_per_eV_per_atom_of_its_element": {"Sc 3d": 0.52, "In 5s": 0.004, "In 5p": 0.37, "As 4s": 0.003, "As 4p": 0.056, "Se 4p": 0.06}}, "structure": {"cell": {"a": 17.155, "b": 3.849, "c": 7.959, "beta": 103.79}, "sites": [["Sc", "4i", 0.1697, 0, 0.0944], ["Sc", "4i", 0.1722, 0, 0.5751], ["Sc", "4i", 0.4979, 0, 0.7372], ["In", "2a", 0, 0, 0], ["As", "4i", 0.3333, 0, 0.6657], ["Se", "2c", 0, 0, 0.5], ["Se", "4i", 0.3329, 0, 0.1696]], "relaxed_in": "r²SCAN", "starting_structure": "a calculated one from the Alexandria database"}, "ground_state": {"method": "r²SCAN", "program": "our DFT code", "energy_above_hull_meV_per_atom": 71, "magnetic_order": "none"}, "notes_on_the_results": {"notes": ["Part of Sc 3d lies far down, among the s bands, which pull its lower mark down to −7.6 eV, so that isn't given as a value.", "Within 1.5 eV of the Fermi level the density of states, per eV and atom and averaged over about 0.1 eV, is highest (1.59) at the upper end of that range. Within 1.5 eV of the Fermi level it is lowest (0.12) at the lower end of that range."]}, "run_times": {"this_property": ["Our DFT code, r²SCAN single point with density of states (12 atoms, 500 k-points, 2,916-point k-mesh for the density of states): 2.5 min on 16 vCPUs (Intel Xeon)."]}}